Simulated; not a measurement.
{"material": "amorphous SiO₂/largely crystalline HfO₂ with an oxide layer of 50% Ce and 50% Ti", "family": "dipole layers between amorphous silica and largely crystalline hafnia", "design": {"dopant": "Ti", "codopant": "Ce", "share": 50}, "added_cations_1e14_per_cm2": {"Ce": 3.63, "Ti": 3.63}, "method": "Learned potentials made this structure. NEP89 quenched the two films, and PET-MAD relaxed them, and then, with every mass set to 25 u, melted the middle of the stack at 5000 K, held it at 3200 K for 4.5 ps, cooled it to 1400 K in 9 ps and then to 100 K, and relaxed it. r²SCAN at 500 eV (PAW, Γ point, dipole correction) then relaxed it for up to 12 steps, towards 0.12 eV/Å. Atoms tagged 0 stayed where the potentials put them, and those tagged 2 moved as one body. The undoped stacks' and crystalline oxides' values were calculated beforehand in the DFT code, with the same PAW files. A threshold shift is the vacuum step of a blank, which is the same stack with a layer of HfO₂, less this stack's.", "check_against_measurements": "This method missed its check: for six elements, differences between mean shifts were 0.32 V off, where 0.25 was allowed and predicting no change gives 0.44. That supports a large change's direction, and not its size. The other quantities are unchecked. No measured shift was compared for Ce. Measured with Ti alone, in other stacks: about +0.25 V for 1 nm of its oxide (Maeng et al., Applied Physics Letters 96, 082905, 2010).", "limits": "There is no silicon channel, gate metal or fixed charge, and the layer was put at the interface by hand. The potentials have no explicit long-range electrostatics. PET-MAD's energies favour large dipoles more than r²SCAN's do, so it probably exaggerates differences between layers. The slab's free faces can set its gap. The melt's height is fixed by an assumed volume for each oxide, which the added thickness mostly repeats.", "note": "This is one small glass. Its step scatters from glass to glass by 0.6 to 1.2 V, depending on the layer, so only the mean of many is a prediction. A state's shares are as the DFT code divides it among the atoms, and another division would give other shares.", "zero_of_the_shifts": "The blank only adds HfO₂ to HfO₂, which should shift nothing, yet its vacuum step lies 0.26 ± 0.05 V from that of the stack with no layer, for an unknown cause. So the zero of these shifts is unsure by about that much, and those from the blank were mostly more negative than the measured ones.", "threshold_shift_of_all_cells_V": {"mean": -0.348, "standard_error": 0.055, "cells": 124, "mean_from_the_stack_with_no_layer": -0.085}, "r2SCAN": {"vacuum_step_hafnia_less_silica_eV": -1.414, "slab_gap_eV": 1.725, "highest_filled_state_shares": {"O": 0.95, "Si": 0.01, "Hf": 0.03, "Ce": 0.01, "Ti": 0.0}, "lowest_empty_state_shares": {"O": 0.03, "Si": 0.0, "Hf": 0.0, "Ce": 0.97, "Ti": 0.0}, "threshold_shift_V": -0.44, "largest_force_left_eV_per_angstrom": 0.106, "dopants": {"Ce": {"effective_coordination_number": 4.61, "oxygen_bond_angstrom": 2.203, "share_of_its_oxygens_on_Si": 0.44, "share_of_its_oxygens_on_Hf": 0.44}, "Ti": {"effective_coordination_number": 4.49, "oxygen_bond_angstrom": 1.876, "share_of_its_oxygens_on_Si": 0.32, "share_of_its_oxygens_on_Hf": 0.58}}, "Si_O_Si_bridges": 40, "oxygens_on_one_Si": 16, "O_O_bonds": 0}, "structure_from_the_learned_potentials": {"cell_angstrom": [10.5, 10.5, 29.0], "elements": "O O O O O O O O O O Si O O Si O Si O Si Si Si O O Si O Si Si O O O O O O O O O Si Si Si Si O O O O Si Si Si Si O O O O O O Si O Si Si Si O Si Si O O O Si O O O O O O O Hf O O Hf O O O Hf Hf O Hf O Hf Hf Hf Hf O Hf O O Hf O O O Hf Hf Hf O O O O O O O O O O O O Hf Hf O Hf Hf O O O Hf O O Hf O O O O O Hf O O O O O O Hf O O Hf O O O O Hf Ce O Ce O O O O O O O Ti Ce O O Ti O O Ti O O Ce O Ti O", "tags": "000000101001100110010111001110000001011111110011010100101011101010111111111211222211112211212122112222211112221211221211111121212122122122112222111111111111111111111111", "positions_angstrom": [[5.554, 1.892, 6.109], [6.562, 4.452, 5.601], [10.26, 9.547, 7.546], [0.335, 1.472, 8.665], [4.855, 10.169, 7.474], [3.696, 0.195, 5.133], [9.846, 3.424, 11.541], [0.95, 10.071, 5.22], [8.26, 2.471, 16.484], [6.982, 8.707, 7.574], [5.445, 3.518, 6.403], [0.002, 10.191, 12.461], [4.8, 1.123, 11.365], [2.313, 3.588, 6.037], [0.058, 5.784, 7.812], [3.673, 6.921, 9.534], [2.376, 5.732, 11.881], [0.138, 5.9, 6.198], [1.889, 1.726, 8.269], [2.897, 7.25, 12.291], [4.656, 7.613, 8.379], [2.047, 6.915, 9.138], [3.49, 9.901, 16.481], [8.147, 3.99, 9.594], [2.177, 0.62, 5.593], [10.296, 10.442, 8.875], [7.45, 0.314, 11.688], [1.823, 8.495, 12.201], [1.418, 2.865, 16.628], [8.821, 9.131, 5.516], [3.919, 3.954, 5.945], [5.776, 3.847, 7.993], [0.394, 7.495, 5.848], [2.238, 0.575, 7.201], [6.264, 9.827, 5.333], [7.072, 6.618, 11.238], [7.304, 8.705, 5.961], [3.338, 1.637, 11.004], [0.832, 5.789, 9.217], [8.189, 5.546, 11.812], [8.816, 10.244, 9.573], [8.012, 2.277, 13.73], [3.837, 7.672, 10.975], [2.784, 4.62, 10.755], [7.601, 5.665, 6.043], [6.919, 4.729, 8.797], [7.55, 9.693, 10.508], [10.317, 7.58, 14.202], [7.612, 5.646, 7.666], [3.944, 5.328, 9.836], [9.173, 5.46, 5.597], [9.928, 8.679, 16.657], [2.057, 3.175, 7.584], [10.387, 9.056, 6.004], [0.863, 9.757, 9.938], [5.102, 0.3, 5.989], [1.076, 3.459, 15.183], [5.566, 8.991, 8.339], [1.543, 4.41, 9.741], [1.259, 9.844, 11.505], [8.356, 3.136, 15.067], [7.103, 7.134, 5.506], [6.482, 5.913, 9.87], [1.957, 2.213, 5.17], [9.098, 4.647, 10.79], [1.336, 4.87, 5.687], [6.096, 9.616, 9.733], [9.957, 3.625, 14.785], [3.209, 3.223, 11.445], [10.089, 5.852, 10.252], [2.969, 1.595, 9.439], [7.708, 8.117, 11.003], [3.154, 0.616, 19.713], [10.149, 1.677, 18.332], [1.886, 9.688, 16.787], [1.334, 7.23, 22.335], [10.17, 0.809, 14.784], [8.278, 6.956, 20.026], [8.334, 5.864, 23.811], [10.084, 4.564, 23.44], [4.836, 1.98, 22.338], [4.836, 5.861, 23.807], [10.129, 5.482, 19.715], [6.674, 4.412, 17.889], [8.365, 2.851, 18.434], [8.358, 8.023, 18.147], [6.582, 9.813, 23.437], [6.587, 4.568, 23.438], [8.338, 1.39, 20.126], [6.41, 0.495, 19.764], [6.583, 8.341, 22.045], [1.488, 4.466, 19.573], [1.333, 1.979, 22.339], [1.212, 6.938, 20.149], [1.333, 8.67, 23.86], [8.332, 0.611, 23.814], [4.784, 3.165, 18.298], [10.286, 0.383, 19.822], [10.082, 9.815, 23.438], [3.085, 3.09, 22.053], [10.084, 3.091, 22.052], [8.331, 8.67, 23.857], [4.838, 3.421, 23.864], [6.395, 6.926, 18.113], [4.778, 9.74, 20.112], [4.555, 2.695, 16.372], [1.581, 9.847, 19.492], [4.831, 0.611, 23.81], [10.084, 8.34, 22.048], [3.084, 8.342, 22.048], [1.313, 1.76, 20.256], [8.334, 7.229, 22.332], [3.128, 5.838, 19.562], [3.319, 7.118, 13.833], [4.833, 7.229, 22.333], [3.085, 4.564, 23.44], [4.831, 1.815, 20.221], [1.335, 5.86, 23.808], [7.479, 4.537, 15.075], [4.924, 8.437, 18.532], [10.108, 6.723, 18.137], [4.812, 4.517, 19.84], [3.277, 6.084, 15.657], [4.105, 10.456, 17.911], [8.335, 3.422, 23.864], [9.711, 9.142, 19.133], [10.081, 5.812, 21.852], [5.378, 6.113, 15.484], [8.334, 1.978, 22.339], [5.939, 6.522, 12.393], [1.333, 3.418, 23.867], [3.076, 0.563, 21.853], [2.954, 2.322, 18.549], [3.084, 5.814, 21.853], [10.08, 0.562, 21.854], [1.091, 8.272, 18.224], [4.834, 8.669, 23.861], [6.581, 0.563, 21.853], [6.577, 5.589, 19.746], [6.348, 3.371, 11.78], [1.331, 0.61, 23.812], [6.586, 5.813, 21.85], [6.587, 3.092, 22.05], [3.082, 9.816, 23.438], [5.659, 4.68, 13.443], [2.216, 0.678, 11.724], [10.114, 1.805, 12.918], [1.64, 7.159, 16.421], [6.915, 9.442, 18.536], [8.108, 6.891, 16.362], [3.853, 4.335, 14.477], [1.508, 5.021, 15.173], [4.93, 7.006, 20.185], [3.043, 7.657, 18.622], [1.111, 2.946, 18.436], [0.527, 9.451, 14.909], [1.801, 2.533, 14.085], [5.25, 2.201, 13.803], [6.282, 1.707, 12.316], [3.606, 5.162, 17.612], [10.022, 4.136, 18.104], [3.78, 2.282, 14.872], [4.307, 8.479, 16.466], [3.511, 0.404, 15.214], [10.206, 6.331, 15.775], [8.274, 4.341, 19.939], [6.732, 5.703, 16.501], [6.471, 1.944, 18.394]]}, "structure_after_r2SCAN": {"cell_angstrom": [10.5, 10.5, 29.0], "elements": "O O O O O O O O O O Si O O Si O Si O Si Si Si O O Si O Si Si O O O O O O O O O Si Si Si Si O O O O Si Si Si Si O O O O O O Si O Si Si Si O Si Si O O O Si O O O O O O O Hf O O Hf O O O Hf Hf O Hf O Hf Hf Hf Hf O Hf O O Hf O O O Hf Hf Hf O O O O O O O O O O O O Hf Hf O Hf Hf O O O Hf O O Hf O O O O O Hf O O O O O O Hf O O Hf O O O O Hf Ce O Ce O O O O O O O Ti Ce O O Ti O O Ti O O Ce O Ti O", "tags": "000000101001100110010111001110000001011111110011010100101011101010111111111211222211112211212122112222211112221211221211111121212122122122112222111111111111111111111111", "positions_angstrom": [[5.554, 1.892, 6.109], [6.562, 4.452, 5.601], [10.26, 9.547, 7.546], [0.335, 1.472, 8.665], [4.855, 10.169, 7.474], [3.696, 0.195, 5.133], [9.853, 3.536, 11.536], [0.95, 10.071, 5.22], [8.035, 2.532, 16.34], [6.982, 8.707, 7.574], [5.445, 3.518, 6.403], [-0.159, 10.19, 12.349], [4.659, 1.073, 11.435], [2.313, 3.588, 6.037], [0.058, 5.784, 7.812], [3.645, 6.943, 9.514], [2.335, 5.774, 11.856], [0.138, 5.9, 6.198], [1.889, 1.726, 8.269], [2.821, 7.31, 12.238], [4.656, 7.613, 8.379], [2.029, 6.937, 9.109], [3.265, 9.98, 16.318], [8.15, 4.016, 9.602], [2.177, 0.62, 5.593], [10.296, 10.442, 8.875], [7.407, 0.387, 11.653], [1.731, 8.538, 12.172], [1.198, 2.969, 16.508], [8.821, 9.131, 5.516], [3.919, 3.954, 5.945], [5.776, 3.847, 7.993], [0.394, 7.495, 5.848], [2.238, 0.575, 7.201], [6.264, 9.827, 5.333], [7.032, 6.665, 11.209], [7.304, 8.705, 5.961], [3.233, 1.651, 11.027], [0.806, 5.829, 9.215], [8.131, 5.589, 11.799], [8.814, 10.269, 9.58], [7.858, 2.402, 13.595], [3.772, 7.729, 10.943], [2.736, 4.647, 10.743], [7.601, 5.665, 6.043], [6.919, 4.729, 8.797], [7.533, 9.732, 10.501], [10.085, 7.548, 14.123], [7.612, 5.646, 7.666], [3.917, 5.351, 9.848], [9.173, 5.46, 5.597], [9.69, 8.774, 16.517], [2.057, 3.175, 7.584], [10.387, 9.056, 6.004], [0.869, 9.739, 9.898], [5.102, 0.3, 5.989], [0.896, 3.527, 15.047], [5.566, 8.991, 8.339], [1.497, 4.44, 9.734], [1.16, 9.874, 11.475], [8.178, 3.238, 14.944], [7.103, 7.134, 5.506], [6.472, 5.946, 9.841], [1.957, 2.213, 5.17], [9.077, 4.73, 10.781], [1.336, 4.87, 5.687], [6.086, 9.636, 9.725], [9.773, 3.723, 14.7], [3.139, 3.244, 11.442], [10.062, 5.937, 10.248], [2.95, 1.587, 9.45], [7.682, 8.161, 11.013], [2.908, 0.729, 19.56], [9.915, 1.797, 18.177], [1.667, 9.727, 16.592], [1.089, 7.364, 22.178], [9.953, 0.863, 14.643], [8.022, 7.09, 19.876], [8.089, 5.998, 23.654], [9.839, 4.699, 23.283], [4.591, 2.114, 22.181], [4.591, 5.995, 23.65], [9.879, 5.6, 19.574], [6.442, 4.52, 17.755], [8.127, 2.962, 18.284], [8.115, 8.153, 17.992], [6.337, 9.947, 23.28], [6.342, 4.702, 23.281], [8.098, 1.518, 19.969], [6.17, 0.613, 19.61], [6.338, 8.475, 21.888], [1.247, 4.599, 19.427], [1.088, 2.113, 22.182], [0.954, 7.067, 19.994], [1.088, 8.804, 23.703], [8.087, 0.746, 23.658], [4.551, 3.277, 18.19], [10.036, 0.504, 19.664], [9.837, 9.949, 23.281], [2.84, 3.224, 21.897], [9.839, 3.225, 21.895], [8.086, 8.804, 23.7], [4.592, 3.555, 23.708], [6.15, 7.032, 17.956], [4.528, 9.873, 19.957], [4.308, 2.765, 16.269], [1.329, 9.992, 19.291], [4.586, 0.745, 23.653], [9.839, 8.474, 21.891], [2.839, 8.476, 21.891], [1.057, 1.892, 20.1], [8.088, 7.363, 22.176], [2.891, 5.957, 19.431], [3.204, 7.203, 13.783], [4.588, 7.363, 22.176], [2.84, 4.699, 23.283], [4.594, 1.941, 20.061], [1.09, 5.994, 23.651], [7.314, 4.64, 14.974], [4.684, 8.553, 18.389], [9.841, 6.829, 18.003], [4.578, 4.645, 19.72], [3.059, 6.149, 15.555], [3.834, 10.553, 17.756], [8.09, 3.556, 23.708], [9.458, 9.268, 18.979], [9.836, 5.946, 21.696], [5.158, 6.155, 15.334], [8.089, 2.112, 22.183], [5.861, 6.572, 12.328], [1.088, 3.552, 23.711], [2.832, 0.697, 21.696], [2.723, 2.447, 18.43], [2.839, 5.948, 21.697], [9.835, 0.696, 21.698], [0.847, 8.372, 18.074], [4.589, 8.803, 23.704], [6.336, 0.697, 21.697], [6.34, 5.713, 19.603], [6.176, 3.379, 11.646], [1.086, 0.744, 23.655], [6.341, 5.947, 21.693], [6.342, 3.226, 21.894], [2.838, 9.95, 23.281], [5.498, 4.733, 13.328], [2.048, 0.748, 11.726], [9.936, 1.825, 12.8], [1.39, 7.183, 16.322], [6.66, 9.556, 18.386], [7.881, 7.004, 16.214], [3.68, 4.37, 14.331], [1.345, 5.081, 15.016], [4.7, 7.14, 20.032], [2.801, 7.762, 18.497], [0.881, 3.058, 18.316], [0.252, 9.453, 14.776], [1.606, 2.578, 13.969], [5.178, 2.29, 13.774], [6.173, 1.75, 12.266], [3.397, 5.253, 17.492], [9.784, 4.256, 17.956], [3.623, 2.351, 14.74], [4.085, 8.558, 16.334], [3.328, 0.477, 15.052], [9.965, 6.29, 15.688], [8.034, 4.462, 19.789], [6.504, 5.822, 16.385], [6.236, 2.054, 18.242]]}, "run_times": ["melt and quench of 2 cells with the learned potential PET-MAD, 64 runs (168 atoms): 2,435 to 5,540 s each on 4 vCPUs (AMD EPYC, Intel Xeon).", "r²SCAN relaxation, 128 runs (168 atoms): 388 to 6,854 s each on 16 vCPUs (AMD EPYC, Intel Xeon).", "HSE06 single point, 3 runs (168 atoms): 588 to 840 s each on 16 vCPUs (AMD EPYC)."]}